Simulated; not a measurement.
{"material": "amorphous SiO₂/largely crystalline HfO₂ with an oxide layer of 50% Cs and 50% Sc", "family": "dipole layers between amorphous silica and largely crystalline hafnia", "design": {"dopant": "Cs", "codopant": "Sc", "share": 50}, "added_cations_1e14_per_cm2": {"Cs": 3.63, "Sc": 3.63}, "method": "Learned potentials made this structure. NEP89 quenched the two films, and PET-MAD relaxed them, and then, with every mass set to 25 u, melted the middle of the stack at 5000 K, held it at 3200 K for 4.5 ps, cooled it to 1400 K in 9 ps and then to 100 K, and relaxed it. r²SCAN at 500 eV (PAW, Γ point, dipole correction) then relaxed it for up to 12 steps, towards 0.12 eV/Å. Atoms tagged 0 stayed where the potentials put them, and those tagged 2 moved as one body. The undoped stacks' and crystalline oxides' values were calculated beforehand in the DFT code, with the same PAW files. A threshold shift is the vacuum step of a blank, which is the same stack with a layer of HfO₂, less this stack's.", "check_against_measurements": "This method missed its check: for six elements, differences between mean shifts were 0.32 V off, where 0.25 was allowed and predicting no change gives 0.44. That supports a large change's direction, and not its size. The other quantities are unchecked. No measured shift was compared for Cs. Measured with Sc alone, in other stacks: −0.05 V for a whole film of its oxide, with fixed charge taken out (Adachi et al., ECS Transactions 11(4), 157, 2007).", "limits": "There is no silicon channel, gate metal or fixed charge, and the layer was put at the interface by hand. The potentials have no explicit long-range electrostatics. PET-MAD's energies favour large dipoles more than r²SCAN's do, so it probably exaggerates differences between layers. The slab's free faces can set its gap. The melt's height is fixed by an assumed volume for each oxide, which the added thickness mostly repeats.", "note": "This is one small glass. Its step scatters from glass to glass by 0.6 to 1.2 V, depending on the layer, so only the mean of many is a prediction. A state's shares are as the DFT code divides it among the atoms, and another division would give other shares.", "zero_of_the_shifts": "The blank only adds HfO₂ to HfO₂, which should shift nothing, yet its vacuum step lies 0.26 ± 0.05 V from that of the stack with no layer, for an unknown cause. So the zero of these shifts is unsure by about that much, and those from the blank were mostly more negative than the measured ones.", "threshold_shift_of_all_cells_V": {"mean": -1.004, "standard_error": 0.094, "cells": 127, "mean_from_the_stack_with_no_layer": -0.738}, "r2SCAN": {"vacuum_step_hafnia_less_silica_eV": -1.208, "slab_gap_eV": 3.11, "highest_filled_state_shares": {"Si": 0.05, "O": 0.93, "Hf": 0.0, "Cs": 0.02, "Sc": 0.0}, "lowest_empty_state_shares": {"Si": 0.0, "O": 0.4, "Hf": 0.6, "Cs": 0.0, "Sc": 0.0}, "threshold_shift_V": -0.813, "largest_force_left_eV_per_angstrom": 0.103, "dopants": {"Cs": {"effective_coordination_number": 7.75, "oxygen_bond_angstrom": 3.131, "share_of_its_oxygens_on_Si": 0.85, "share_of_its_oxygens_on_Hf": 0.3}, "Sc": {"effective_coordination_number": 4.65, "oxygen_bond_angstrom": 2.058, "share_of_its_oxygens_on_Si": 0.39, "share_of_its_oxygens_on_Hf": 0.61}}, "Si_O_Si_bridges": 41, "oxygens_on_one_Si": 14, "O_O_bonds": 0}, "structure_from_the_learned_potentials": {"cell_angstrom": [10.5, 10.5, 30.0], "elements": "Si O Si O Si O Si Si O O O Si O Si O O O Si O O O O Si O Si O O O O Si O O O O O O Si Si Si Si Si O O O O O Si O O O O O O O O O Si O O O Si Si O O O Si O Si O O Si Si O O Hf Hf O O Hf O Hf O O O O Hf Hf O Hf O Hf O O Hf O O O O O Hf O Hf O O O O Hf O O O O Hf O O Hf O O Hf Hf O O Hf O Hf Hf O Hf O O O Hf O O O Hf O O O O O O Hf Hf O O Cs Cs Sc Sc O O Cs Sc O Cs Sc O O O O", "tags": "0101000011111101111111011001100100101110100001111000001000010100110100101212211221211221122211122111212111112212111122111222121212212212221212221111111111111111", "positions_angstrom": [[3.743, 9.258, 7.524], [5.021, 4.67, 10.63], [0.996, 9.025, 6.683], [4.781, 2.278, 11.732], [5.669, 6.847, 7.69], [3.729, 0.395, 7.738], [1.188, 6.043, 6.363], [9.689, 3.949, 6.132], [8.761, 8.508, 13.264], [1.866, 7.299, 13.104], [9.449, 3.748, 15.128], [8.653, 0.307, 9.198], [1.695, 4.971, 11.865], [0.288, 0.63, 11.243], [6.398, 7.084, 9.116], [8.13, 5.898, 13.568], [4.236, 3.343, 14.244], [8.866, 5.343, 14.985], [0.185, 4.303, 10.021], [8.298, 9.103, 9.157], [10.143, 6.279, 15.109], [0.121, 10.379, 12.649], [3.985, 4.706, 6.485], [8.777, 0.397, 14.472], [4.93, 0.382, 15.553], [5.349, 4.508, 5.559], [6.988, 3.467, 7.393], [9.243, 0.529, 10.68], [1.491, 7.463, 10.487], [10.188, 5.199, 8.798], [9.614, 4.097, 7.759], [1.608, 8.286, 17.371], [8.946, 6.193, 9.082], [3.477, 3.138, 6.723], [0.75, 2.192, 11.481], [4.702, 2.614, 8.805], [5.182, 2.338, 13.343], [8.712, 7.051, 12.543], [4.39, 3.292, 10.336], [4.295, 1.884, 7.42], [9.694, 9.745, 13.84], [2.595, 9.152, 6.375], [4.532, 5.652, 7.735], [8.241, 4.316, 5.427], [0.747, 9.041, 8.294], [2.73, 3.199, 10.244], [1.362, 3.652, 10.925], [7.793, 7.355, 11.21], [10.099, 6.525, 11.954], [8.18, 1.117, 6.388], [0.695, 7.567, 6.016], [9.844, 1.242, 8.398], [0.072, 10.287, 6.195], [0.232, 5.026, 5.546], [1.405, 10.198, 10.444], [2.716, 5.594, 5.96], [6.854, 4.629, 6.241], [5.634, 1.477, 6.608], [7.288, 1.22, 8.799], [6.726, 2.572, 13.762], [9.772, 1.103, 6.746], [0.208, 3.504, 16.278], [5.046, 8.304, 7.188], [3.22, 8.6, 8.917], [7.779, 5.47, 16.172], [7.942, 7.438, 9.58], [6.85, 6.189, 6.751], [1.706, 8.804, 9.598], [0.929, 5.877, 7.974], [10.278, 2.436, 5.948], [1.216, 6.565, 11.866], [7.044, 1.832, 7.303], [10.449, 2.008, 16.838], [3.02, 3.2, 22.561], [0.538, 8.675, 19.001], [1.771, 6.692, 24.147], [5.874, 4.946, 24.571], [9.595, 8.529, 20.93], [5.664, 1.813, 18.29], [0.625, 4.942, 24.573], [1.772, 3.194, 24.147], [3.929, 2.989, 18.464], [8.27, 3.193, 22.561], [9.164, 4.968, 20.861], [3.03, 6.714, 15.546], [9.683, 8.442, 23.043], [7.022, 3.194, 24.148], [9.194, 3.142, 18.968], [3.09, 3.325, 20.271], [0.627, 8.442, 24.567], [4.434, 8.446, 23.043], [5.549, 10.196, 22.757], [4.867, 5.01, 16.809], [6.591, 4.828, 17.657], [9.951, 6.799, 19.064], [0.627, 1.444, 24.57], [8.268, 6.697, 22.56], [1.554, 0.069, 19.283], [9.432, 1.395, 20.913], [5.561, 8.164, 19.128], [3.068, 4.947, 24.519], [8.348, 10.23, 20.425], [0.297, 6.69, 22.757], [0.127, 4.717, 17.33], [1.247, 2.901, 19.576], [5.627, 8.024, 17.199], [0.03, 4.654, 19.274], [4.362, 8.386, 20.934], [0.299, 3.194, 22.757], [3.018, 10.193, 22.559], [7.007, 1.059, 19.68], [9.684, 4.942, 23.044], [3.862, 7.046, 18.74], [1.762, 5.21, 20.153], [3.612, 7.963, 16.835], [4.631, 10.061, 18.901], [8.319, 1.448, 24.519], [1.77, 10.192, 24.144], [3.191, 10.126, 20.341], [4.208, 4.946, 20.929], [4.86, 0.801, 13.943], [9.684, 1.445, 23.043], [5.876, 1.444, 24.572], [7.02, 6.695, 24.146], [8.423, 6.867, 20.393], [3.069, 8.444, 24.518], [3.05, 6.643, 20.502], [3.068, 1.446, 24.512], [3.905, 1.494, 20.851], [8.316, 4.945, 24.516], [4.434, 4.945, 23.044], [6.926, 6.331, 19.1], [8.319, 8.445, 24.519], [8.268, 10.196, 22.562], [3.7, 3.562, 16.172], [5.548, 3.195, 22.758], [3.019, 6.695, 22.56], [5.877, 8.447, 24.57], [6.377, 3.526, 19.299], [0.295, 10.193, 22.757], [7.155, 8.586, 20.274], [4.436, 1.444, 23.041], [7.022, 10.194, 24.148], [5.548, 6.696, 22.756], [1.762, 3.603, 15.765], [8.262, 8.498, 16.487], [5.649, 9.964, 11.138], [7.754, 1.886, 15.29], [0.008, 1.496, 18.82], [6.759, 2.862, 16.92], [3.977, 9.601, 15.701], [1.869, 0.972, 14.529], [7.951, 2.939, 20.428], [6.428, 0.422, 16.17], [4.827, 6.093, 13.042], [1.214, 7.39, 15.005], [4.248, 1.614, 16.44], [0.237, 9.134, 14.89], [1.872, 8.315, 20.417], [9.51, 10.081, 18.76]]}, "structure_after_r2SCAN": {"cell_angstrom": [10.5, 10.5, 30.0], "elements": "Si O Si O Si O Si Si O O O Si O Si O O O Si O O O O Si O Si O O O O Si O O O O O O Si Si Si Si Si O O O O O Si O O O O O O O O O Si O O O Si Si O O O Si O Si O O Si Si O O Hf Hf O O Hf O Hf O O O O Hf Hf O Hf O Hf O O Hf O O O O O Hf O Hf O O O O Hf O O O O Hf O O Hf O O Hf Hf O O Hf O Hf Hf O Hf O O O Hf O O O Hf O O O O O O Hf Hf O O Cs Cs Sc Sc O O Cs Sc O Cs Sc O O O O", "tags": "0101000011111101111111011001100100101110100001111000001000010100110100101212211221211221122211122111212111112212111122111222121212212212221212221111111111111111", "positions_angstrom": [[3.743, 9.258, 7.524], [5.036, 4.788, 10.491], [0.996, 9.025, 6.683], [4.911, 2.401, 11.604], [5.669, 6.847, 7.69], [3.729, 0.395, 7.738], [1.188, 6.043, 6.363], [9.689, 3.949, 6.132], [8.817, 8.632, 13.205], [1.897, 7.414, 13.026], [9.582, 3.946, 14.929], [8.654, 0.309, 9.193], [1.688, 5.026, 11.868], [0.335, 0.674, 11.18], [6.398, 7.084, 9.116], [8.13, 6.013, 13.468], [4.429, 3.546, 14.066], [8.951, 5.508, 14.835], [0.2, 4.322, 10.018], [8.3, 9.121, 9.106], [10.194, 6.49, 14.875], [0.238, 10.405, 12.572], [3.985, 4.706, 6.485], [8.898, 0.553, 14.36], [5.041, 0.574, 15.387], [5.349, 4.508, 5.559], [6.988, 3.467, 7.393], [9.278, 0.528, 10.66], [1.504, 7.485, 10.443], [10.188, 5.199, 8.798], [9.614, 4.097, 7.759], [1.794, 8.495, 17.139], [8.946, 6.193, 9.082], [3.477, 3.138, 6.723], [0.785, 2.231, 11.434], [4.702, 2.614, 8.805], [5.345, 2.504, 13.196], [8.75, 7.176, 12.488], [4.427, 3.388, 10.278], [4.295, 1.884, 7.42], [9.779, 9.858, 13.767], [2.595, 9.152, 6.375], [4.532, 5.652, 7.735], [8.241, 4.316, 5.427], [0.747, 9.041, 8.294], [2.768, 3.277, 10.248], [1.391, 3.707, 10.92], [7.803, 7.454, 11.175], [10.113, 6.615, 11.88], [8.18, 1.117, 6.388], [0.695, 7.567, 6.016], [9.844, 1.242, 8.398], [0.072, 10.287, 6.195], [0.232, 5.026, 5.546], [1.462, 10.257, 10.374], [2.716, 5.594, 5.96], [6.854, 4.629, 6.241], [5.634, 1.477, 6.608], [7.288, 1.22, 8.799], [6.892, 2.728, 13.588], [9.772, 1.103, 6.746], [0.389, 3.748, 16.017], [5.046, 8.304, 7.188], [3.22, 8.6, 8.917], [7.951, 5.647, 16.083], [7.948, 7.458, 9.553], [6.85, 6.189, 6.751], [1.715, 8.829, 9.585], [0.929, 5.877, 7.974], [10.278, 2.436, 5.948], [1.227, 6.624, 11.839], [7.044, 1.832, 7.303], [10.64, 2.274, 16.625], [3.177, 3.554, 22.277], [0.706, 9.004, 18.728], [1.928, 7.046, 23.863], [6.032, 5.301, 24.287], [9.776, 8.86, 20.65], [5.737, 2.028, 18.102], [0.782, 5.297, 24.29], [1.929, 3.548, 23.863], [4.004, 3.296, 18.177], [8.426, 3.548, 22.277], [9.345, 5.311, 20.592], [3.159, 6.821, 15.36], [9.84, 8.796, 22.759], [7.178, 3.549, 23.864], [9.298, 3.51, 18.665], [3.229, 3.682, 19.997], [0.784, 8.797, 24.283], [4.591, 8.8, 22.759], [5.706, 10.55, 22.474], [5.027, 5.256, 16.578], [6.7, 5.031, 17.498], [10.094, 7.127, 18.765], [0.784, 1.799, 24.286], [8.426, 7.052, 22.276], [1.734, 0.396, 18.983], [9.603, 1.739, 20.622], [5.732, 8.466, 18.868], [3.225, 5.302, 24.235], [8.527, 10.556, 20.146], [0.454, 7.045, 22.474], [0.379, 4.991, 17.043], [1.363, 3.243, 19.374], [5.777, 8.313, 16.954], [0.175, 4.989, 18.979], [4.528, 8.735, 20.65], [0.456, 3.549, 22.473], [3.175, 10.548, 22.275], [7.183, 1.351, 19.423], [9.841, 5.297, 22.76], [4.053, 7.319, 18.497], [1.927, 5.557, 19.817], [3.778, 8.116, 16.582], [4.822, 10.422, 18.65], [8.476, 1.802, 24.235], [1.927, 10.547, 23.86], [3.355, 10.471, 20.06], [4.352, 5.297, 20.656], [4.992, 0.979, 13.779], [9.841, 1.799, 22.759], [6.033, 1.799, 24.288], [7.177, 7.049, 23.862], [8.59, 7.191, 20.113], [3.226, 8.799, 24.234], [3.19, 6.976, 20.234], [3.225, 1.8, 24.228], [4.076, 1.844, 20.552], [8.472, 5.3, 24.232], [4.591, 5.3, 22.76], [7.064, 6.613, 18.884], [8.476, 8.799, 24.235], [8.425, 10.55, 22.278], [3.837, 3.803, 15.968], [5.705, 3.549, 22.475], [3.176, 7.049, 22.276], [6.034, 8.802, 24.286], [6.425, 3.768, 19.133], [0.452, 10.548, 22.473], [7.351, 8.915, 19.952], [4.593, 1.799, 22.758], [7.179, 10.549, 23.864], [5.705, 7.051, 22.472], [1.913, 3.819, 15.436], [8.396, 8.656, 16.36], [5.415, 10.043, 11.004], [7.872, 2.059, 15.144], [0.176, 1.818, 18.593], [6.858, 3.07, 16.747], [4.083, 9.788, 15.482], [1.976, 1.124, 14.381], [8.093, 3.25, 20.159], [6.534, 0.618, 16.008], [4.924, 6.291, 12.808], [1.304, 7.536, 14.939], [4.356, 1.821, 16.243], [0.321, 9.274, 14.831], [2.036, 8.661, 20.138], [9.689, 10.41, 18.489]]}, "run_times": ["melt and quench of 2 cells with the learned potential PET-MAD, 64 runs (160 atoms): 2,066 to 4,854 s each on 4 vCPUs (AMD EPYC, Intel Xeon).", "r²SCAN relaxation, 127 runs (160 atoms): 124 to 1,353 s each on 16 vCPUs (AMD EPYC, Intel Xeon).", "HSE06 single point, 4 runs (160 atoms): 469 to 1,361 s each on 16 vCPUs (AMD EPYC, Intel Xeon)."]}